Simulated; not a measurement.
{"material": "amorphous SiO₂/largely crystalline HfO₂ with an oxide layer of 75% U and 25% Yb", "family": "dipole layers between amorphous silica and largely crystalline hafnia", "design": {"dopant": "U", "codopant": "Yb", "share": 25}, "added_cations_1e14_per_cm2": {"U": 5.44, "Yb": 1.81}, "method": "Learned potentials made this structure. NEP89 quenched the two films, and PET-MAD relaxed them, and then, with every mass set to 25 u, melted the middle of the stack at 5000 K, held it at 3200 K for 4.5 ps, cooled it to 1400 K in 9 ps and then to 100 K, and relaxed it. r²SCAN in VASP at 420 eV (PAW, Γ point, dipole correction) then relaxed it for up to 12 steps, towards 0.12 eV/Å. Atoms tagged 0 stayed where the potentials put them, and those tagged 2 moved as one body. A threshold shift is the vacuum step of a blank, which is the same stack with a layer of HfO₂, less this stack's. The learned potential is poor for open 4f shells, so it melted Lu in place of Yb, and only the DFT relaxation tells the two apart. There Yb is trivalent, with its 4f electrons held in the core, so their levels are left out of the gap. Our DFT code has no PAW file of Eu, Gd or Yb with 4f in the core, so VASP calculated these cells. The undoped ones are our DFT code's.", "check_against_measurements": "This method missed its check: for six elements, differences between mean shifts were 0.32 V off, where 0.25 was allowed and predicting no change gives 0.44. That supports a large change's direction, and not its size. The other quantities are unchecked. No measured shift was compared for U. No measured shift was compared for Yb.", "limits": "There is no silicon channel, gate metal or fixed charge, and the layer was put at the interface by hand. The potentials have no explicit long-range electrostatics. PET-MAD's energies favour large dipoles more than r²SCAN's do, so it probably exaggerates differences between layers. The slab's free faces can set its gap. The melt's height is fixed by an assumed volume for each oxide, which the added thickness mostly repeats.", "note": "This is one small glass. Its step scatters from glass to glass by 0.6 to 1.2 V, depending on the layer, so only the mean of many is a prediction. A state's shares are of its weight inside VASP's PAW spheres, and another division would give other shares.", "zero_of_the_shifts": "The blank only adds HfO₂ to HfO₂, which should shift nothing, yet its vacuum step lies 0.26 ± 0.05 V from that of the stack with no layer, for an unknown cause. So the zero of these shifts is unsure by about that much, and those from the blank were mostly more negative than the measured ones. This layer's mean shift is negative from the blank and positive from the stack with no layer, so the calculation doesn't show which way it moves a threshold.", "threshold_shift_of_all_cells_V": {"mean": -0.079, "standard_error": 0.065, "cells": 127, "mean_from_the_stack_with_no_layer": 0.186}, "r2SCAN": {"vacuum_step_hafnia_less_silica_eV": -1.709, "slab_gap_eV": 1.15, "highest_filled_state_shares": {"O": 0.67, "Si": 0.01, "Hf": 0.0, "U": 0.32, "Yb": 0.0}, "lowest_empty_state_shares": {"O": 0.04, "Si": 0.0, "Hf": 0.0, "U": 0.96, "Yb": 0.0}, "threshold_shift_V": 0.159, "largest_force_left_eV_per_angstrom": 0.404, "dopants": {"U": {"effective_coordination_number": 4.34, "oxygen_bond_angstrom": 2.005, "share_of_its_oxygens_on_Si": 0.44, "share_of_its_oxygens_on_Hf": 0.12}, "Yb": {"effective_coordination_number": 4.53, "oxygen_bond_angstrom": 2.121, "share_of_its_oxygens_on_Si": 0.5, "share_of_its_oxygens_on_Hf": 0.2}}, "Si_O_Si_bridges": 39, "oxygens_on_one_Si": 18, "O_O_bonds": 0}, "structure_from_the_learned_potentials": {"cell_angstrom": [10.5, 10.5, 30.0], "elements": "O O Si O O O O O O O Si O O O Si Si O O Si Si O O Si Si O O Si O Si Si O Si Si Si Si Si O Si Si O Si O Si O O O O O Si O O O O O O Si O O O O O O O Si O O Si O O O O O Hf O O Hf O O O O O Hf Hf Hf O Hf O O O O Hf O O O Hf O O Hf Hf O O O O O O O Hf O O O Hf Hf Hf O O O O O O O O Hf O O O Hf Hf Hf O Hf O Hf O O Hf O O O O Hf Hf Hf O O U O Yb O O U O O O U O O O Yb O O O U O O O O O U O O O O U", "tags": "01011101001011010000100101111100011100000000010100001111011111011111100021121221221111222221221111221121121221112112212122112112122221121122122111111111111111111111111111111", "positions_angstrom": [[8.918, 8.432, 8.226], [5.967, 3.152, 18.736], [9.775, 1.052, 6.993], [7.894, 10.176, 9.986], [9.651, 8.345, 10.81], [5.585, 0.707, 10.858], [4.837, 8.443, 7.824], [10.398, 2.504, 13.483], [6.283, 1.078, 8.44], [0.777, 1.049, 6.405], [3.228, 1.064, 16.082], [5.702, 6.305, 5.396], [3.744, 0.714, 14.612], [4.982, 6.595, 9.827], [7.134, 6.383, 6.268], [2.353, 9.634, 10.871], [3.78, 4.45, 5.141], [2.109, 9.531, 5.28], [1.842, 8.138, 6.122], [5.511, 2.351, 7.794], [9.372, 3.972, 17.102], [2.535, 3.349, 7.095], [4.111, 5.93, 5.792], [8.046, 3.891, 10.325], [6.579, 3.515, 7.572], [7.029, 5.228, 16.148], [0.577, 1.179, 9.71], [5.68, 7.667, 14.842], [9.178, 8.582, 17.905], [8.446, 8.662, 9.78], [4.159, 5.885, 7.416], [8.142, 3.76, 7.294], [2.794, 3.078, 8.664], [5.163, 7.959, 13.343], [2.736, 4.09, 11.397], [10.404, 3.187, 12.029], [8.94, 2.442, 6.693], [2.239, 0.499, 5.978], [9.228, 8.556, 6.636], [8.087, 7.658, 5.866], [5.133, 6.892, 8.259], [8.111, 5.044, 6.269], [3.501, 2.99, 5.83], [4.367, 2.756, 8.863], [4.866, 2.257, 6.32], [1.02, 10.227, 10.192], [2.849, 6.98, 5.473], [6.92, 5.016, 10.66], [3.508, 9.333, 8.154], [3.264, 0.193, 7.26], [6.653, 6.576, 7.81], [2.259, 8.384, 7.691], [7.307, 7.624, 10.236], [1.206, 4.171, 12.04], [3.014, 2.702, 19.029], [0.169, 8.359, 12.046], [0.204, 7.961, 6.178], [2.525, 4.236, 9.776], [7.532, 2.355, 10.374], [5.828, 6.883, 12.306], [10.456, 9.467, 13.168], [2.952, 0.083, 12.021], [8.663, 4.085, 8.805], [6.873, 0.932, 9.952], [3.492, 9.502, 9.74], [9.147, 4.064, 11.51], [6.292, 6.51, 10.809], [1.873, 1.84, 9.056], [0.062, 2.018, 10.946], [9.102, 10.183, 6.384], [2.8, 1.732, 5.048], [9.939, 0.973, 8.612], [10.253, 8.063, 24.526], [4.704, 8.777, 17.11], [0.013, 0.073, 19.242], [6.752, 2.815, 24.528], [1.554, 5.262, 21.273], [1.505, 4.108, 24.9], [3.252, 1.34, 23.138], [6.307, 7.841, 19.692], [10.251, 9.315, 22.942], [3.252, 2.814, 24.526], [4.841, 1.45, 19.129], [10.211, 9.217, 20.775], [8.635, 0.1, 21.261], [8.497, 6.514, 19.744], [8.503, 1.67, 24.952], [3.252, 6.591, 23.14], [6.754, 6.59, 23.14], [8.501, 9.358, 24.9], [8.503, 5.478, 23.427], [4.407, 1.214, 17.179], [10.253, 6.592, 23.136], [1.501, 1.668, 24.95], [1.509, 1.386, 19.69], [8.287, 9.592, 18.834], [8.237, 7.245, 17.758], [10.195, 3.886, 20.784], [3.253, 8.064, 24.527], [5.002, 1.668, 24.952], [1.46, 0.048, 21.326], [9.623, 9.106, 16.501], [10.252, 1.341, 23.14], [4.993, 5.212, 21.226], [1.559, 4.691, 17.324], [5.003, 6.918, 24.952], [4.999, 6.344, 19.477], [6.752, 9.314, 22.944], [10.252, 4.065, 22.946], [8.265, 3.104, 15.1], [6.905, 9.443, 20.712], [8.71, 1.166, 19.276], [6.754, 8.063, 24.527], [1.356, 8.036, 20.962], [10.254, 5.461, 19.503], [4.998, 4.109, 24.901], [8.499, 4.11, 24.902], [3.178, 5.214, 19.284], [6.753, 1.341, 23.14], [4.999, 10.078, 21.298], [8.505, 6.918, 24.952], [5.002, 0.228, 23.427], [8.557, 8.0, 21.076], [1.49, 2.733, 21.174], [3.252, 4.064, 22.942], [3.191, 3.868, 20.834], [6.615, 3.789, 20.697], [1.501, 0.228, 23.425], [6.898, 5.33, 19.313], [5.002, 5.478, 23.428], [5.002, 9.358, 24.9], [8.501, 0.229, 23.427], [6.752, 4.063, 22.944], [2.334, 2.459, 16.062], [3.15, 9.302, 20.881], [1.5, 9.359, 24.898], [10.368, 2.542, 19.222], [8.473, 5.158, 21.326], [3.253, 9.313, 22.943], [10.253, 2.814, 24.528], [1.547, 6.608, 19.568], [1.502, 5.478, 23.428], [1.501, 6.918, 24.952], [7.893, 1.75, 17.498], [3.284, 4.258, 17.011], [3.172, 0.137, 19.386], [0.37, 9.956, 15.153], [10.243, 7.929, 19.02], [1.742, 8.275, 11.496], [3.2, 8.169, 16.215], [4.863, 3.713, 16.276], [3.53, 7.742, 13.572], [8.334, 2.742, 20.601], [1.976, 6.236, 13.596], [10.279, 1.385, 15.986], [3.224, 5.48, 12.118], [3.559, 2.828, 11.901], [6.408, 7.179, 16.65], [4.721, 6.174, 17.474], [2.239, 10.256, 16.367], [0.235, 6.869, 12.79], [10.407, 3.217, 15.492], [3.059, 5.693, 15.178], [6.004, 1.921, 13.45], [3.575, 7.6, 20.036], [6.622, 0.668, 19.635], [1.545, 7.935, 15.2], [7.302, 3.483, 16.804], [5.417, 9.476, 12.927], [4.87, 2.622, 20.946], [2.164, 7.472, 17.77], [0.467, 4.917, 14.715], [4.643, 1.008, 12.691]]}, "structure_after_r2SCAN": {"cell_angstrom": [10.5, 10.5, 30.0], "elements": "O O Si O O O O O O O Si O O O Si Si O O Si Si O O Si Si O O Si O Si Si O Si Si Si Si Si O Si Si O Si O Si O O O O O Si O O O O O O Si O O O O O O O Si O O Si O O O O O Hf O O Hf O O O O O Hf Hf Hf O Hf O O O O Hf O O O Hf O O Hf Hf O O O O O O O Hf O O O Hf Hf Hf O O O O O O O O Hf O O O Hf Hf Hf O Hf O Hf O O Hf O O O O Hf Hf Hf O O U O Yb O O U O O O U O O O Yb O O O U O O O O O U O O O O U", "tags": "01011101001011010000100101111100011100000000010100001111011111011111100021121221221111222221221111221121121221112112212122112112122221121122122111111111111111111111111111111", "positions_angstrom": [[8.918, 8.432, 8.226], [5.815, 2.886, 18.75], [9.775, 1.052, 6.993], [7.935, 10.182, 9.984], [9.667, 8.276, 10.761], [5.635, 0.601, 10.906], [4.837, 8.443, 7.824], [10.203, 2.439, 13.503], [6.283, 1.078, 8.44], [0.777, 1.049, 6.405], [3.11, 0.939, 16.076], [5.702, 6.305, 5.396], [3.702, 1.107, 14.599], [4.976, 6.574, 9.823], [7.134, 6.383, 6.268], [2.352, 9.61, 10.87], [3.78, 4.45, 5.141], [2.109, 9.531, 5.28], [1.842, 8.138, 6.122], [5.511, 2.351, 7.794], [9.115, 3.7, 17.114], [2.535, 3.349, 7.095], [4.111, 5.93, 5.792], [8.036, 3.894, 10.316], [6.579, 3.515, 7.572], [6.754, 4.928, 16.288], [0.584, 1.13, 9.705], [5.753, 7.46, 14.859], [9.004, 8.358, 17.942], [8.444, 8.653, 9.772], [4.159, 5.885, 7.416], [8.142, 3.76, 7.294], [2.794, 3.078, 8.664], [5.082, 7.854, 13.45], [2.741, 4.048, 11.395], [10.368, 3.09, 12.031], [8.94, 2.442, 6.693], [2.239, 0.499, 5.978], [9.228, 8.556, 6.636], [8.087, 7.658, 5.866], [5.133, 6.892, 8.259], [8.111, 5.044, 6.269], [3.501, 2.99, 5.83], [4.367, 2.756, 8.863], [4.866, 2.257, 6.32], [1.026, 10.163, 10.14], [2.849, 6.98, 5.473], [6.948, 5.044, 10.704], [3.508, 9.333, 8.154], [3.264, 0.193, 7.26], [6.653, 6.576, 7.81], [2.259, 8.384, 7.691], [7.272, 7.66, 10.267], [1.238, 3.986, 12.13], [2.807, 2.498, 19.089], [0.19, 8.238, 11.984], [0.204, 7.961, 6.178], [2.502, 4.234, 9.789], [7.498, 2.363, 10.376], [5.721, 6.888, 12.297], [10.417, 9.291, 13.146], [2.878, 0.091, 12.029], [8.663, 4.085, 8.805], [6.88, 0.915, 9.954], [3.498, 9.492, 9.746], [9.184, 4.03, 11.472], [6.268, 6.522, 10.822], [1.872, 1.848, 9.094], [0.057, 1.902, 10.988], [9.102, 10.183, 6.384], [2.8, 1.732, 5.048], [9.939, 0.973, 8.612], [9.998, 7.848, 24.539], [4.565, 8.56, 17.058], [-0.222, -0.129, 19.291], [6.497, 2.6, 24.542], [1.322, 5.069, 21.291], [1.25, 3.893, 24.913], [2.997, 1.125, 23.152], [6.076, 7.634, 19.698], [9.996, 9.099, 22.956], [2.997, 2.599, 24.54], [4.603, 1.208, 19.196], [9.968, 9.01, 20.815], [8.382, -0.116, 21.277], [8.232, 6.308, 19.79], [8.248, 1.454, 24.966], [2.997, 6.376, 23.154], [6.498, 6.375, 23.153], [8.246, 9.143, 24.914], [8.248, 5.263, 23.441], [4.228, 0.946, 17.249], [9.998, 6.377, 23.15], [1.246, 1.452, 24.964], [1.262, 1.192, 19.727], [8.082, 9.364, 18.854], [8.075, 7.008, 17.799], [9.939, 3.676, 20.811], [2.998, 7.849, 24.541], [4.747, 1.453, 24.965], [1.209, -0.15, 21.351], [9.519, 8.859, 16.553], [9.997, 1.126, 23.153], [4.732, 5.009, 21.256], [1.259, 4.556, 17.393], [4.748, 6.703, 24.966], [4.744, 6.157, 19.522], [6.496, 9.098, 22.957], [9.996, 3.85, 22.959], [8.042, 2.855, 15.125], [6.657, 9.225, 20.738], [8.467, 0.936, 19.321], [6.499, 7.848, 24.54], [1.121, 7.843, 20.995], [9.997, 5.263, 19.568], [4.743, 3.894, 24.914], [8.244, 3.895, 24.916], [2.941, 5.01, 19.314], [6.498, 1.126, 23.154], [4.745, 9.888, 21.301], [8.25, 6.702, 24.966], [4.747, 0.012, 23.441], [8.311, 7.797, 21.102], [1.248, 2.544, 21.193], [2.997, 3.849, 22.956], [2.952, 3.668, 20.868], [6.38, 3.592, 20.736], [1.246, 0.013, 23.438], [6.622, 5.135, 19.372], [4.747, 5.263, 23.441], [4.746, 9.143, 24.914], [8.246, 0.014, 23.441], [6.497, 3.848, 22.958], [2.054, 2.23, 16.307], [2.891, 9.1, 20.911], [1.245, 9.143, 24.912], [10.115, 2.329, 19.273], [8.213, 4.944, 21.353], [2.997, 9.097, 22.956], [9.997, 2.599, 24.542], [1.296, 6.412, 19.611], [1.246, 5.263, 23.441], [1.246, 6.703, 24.966], [7.691, 1.452, 17.507], [2.992, 4.059, 17.137], [2.914, -0.061, 19.424], [0.228, 9.699, 15.141], [10.043, 7.722, 19.084], [1.77, 8.228, 11.491], [3.038, 7.873, 16.232], [4.567, 3.45, 16.42], [3.457, 7.577, 13.844], [8.084, 2.538, 20.62], [1.798, 5.984, 13.677], [10.114, 1.119, 15.905], [3.124, 5.448, 12.175], [3.653, 2.836, 11.837], [6.242, 6.935, 16.719], [4.454, 6.01, 17.512], [2.238, 10.011, 16.08], [0.218, 6.713, 12.681], [10.135, 3.002, 15.512], [2.867, 5.447, 15.272], [6.063, 1.858, 13.372], [3.334, 7.397, 20.095], [6.393, 0.428, 19.655], [1.339, 7.627, 15.223], [7.008, 3.146, 16.837], [5.208, 9.415, 13.122], [4.648, 2.429, 20.955], [1.98, 7.294, 17.822], [0.335, 4.767, 14.694], [4.624, 0.982, 12.689]]}, "run_times": ["melt and quench of 2 cells with the learned potential PET-MAD, 64 runs (173 atoms): 2,969 to 5,810 s each on 4 vCPUs (AMD EPYC, Intel Xeon).", "r²SCAN relaxation in VASP, 127 runs (173 atoms): 1,730 to 6,597 s each on 16 vCPUs (AMD EPYC, Intel Xeon).", "HSE06 single point in VASP, 4 runs (173 atoms): 1,782 to 3,195 s each on 16 vCPUs (AMD EPYC, Intel Xeon).", "r²SCAN relaxation in VASP, with no result as it passed its time limit: 24,004 s on 16 vCPUs (Intel Xeon)."]}